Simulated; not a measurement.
{"formula": "Cu5Ge2S7", "space_group": "C2", "property": "electric field gradients and quadrupole couplings", "method": {"name": "r²SCAN", "program": "dft", "known_error": "In our tests on 74 crystals, 83 quadrupole couplings of various elements lay typically 10% from the measured ones, and within 25% four times in five, though small ones can be far off."}, "notes": ["The gradients are for atoms at rest. Vzz is the tensor's principal value of largest size. A coupling is the size of eQVzz/h, for the isotope's tabulated quadrupole moment Q (Stone, IAEA, INDC(NDS)-0833, 2021). A site's number counts its element's sites in the structure's order."], "caution": "Some of these results are doubtful; see the notes after them.", "values": {"sites": {"Cu1": {"Vzz_1e21_V_per_m2": 1.82, "asymmetry": 0.03, "Vzz_axis": "at 55° to its shortest bond (to S)", "isotope": "63Cu", "quadrupole_coupling_size_MHz": 9.67, "highest_NQR_line_MHz": 4.83}, "Cu2": {"Vzz_1e21_V_per_m2": 0.53, "asymmetry": 0.44, "Vzz_axis": "towards a neighbouring S", "isotope": "63Cu", "quadrupole_coupling_size_MHz": 2.79, "highest_NQR_line_MHz": 1.44}, "Cu3": {"Vzz_1e21_V_per_m2": -1.25, "asymmetry": 0.08, "Vzz_axis": "at 56° to its shortest bond (to S)", "isotope": "63Cu", "quadrupole_coupling_size_MHz": 6.63, "highest_NQR_line_MHz": 3.32}, "Ge": {"Vzz_1e21_V_per_m2": 6.3, "asymmetry": 0.07, "isotope": "73Ge", "quadrupole_coupling_size_MHz": 29.9, "highest_NQR_line_MHz": 4.98}, "S1": {"Vzz_1e21_V_per_m2": -11.9, "asymmetry": 0.72, "isotope": "33S", "quadrupole_coupling_size_MHz": 19.9, "highest_NQR_line_MHz": 10.8}, "S2": {"Vzz_1e21_V_per_m2": 13.0, "asymmetry": 0.05, "isotope": "33S", "quadrupole_coupling_size_MHz": 21.7, "highest_NQR_line_MHz": 10.9}, "S3": {"Vzz_1e21_V_per_m2": 13.3, "asymmetry": 0.05, "isotope": "33S", "quadrupole_coupling_size_MHz": 22.3, "highest_NQR_line_MHz": 11.1}, "S4": {"Vzz_1e21_V_per_m2": 12.9, "asymmetry": 0.09, "isotope": "33S", "quadrupole_coupling_size_MHz": 21.6, "highest_NQR_line_MHz": 10.8}}}, "structure": {"cell": {"a": 11.695, "b": 5.296, "c": 8.263, "beta": 98.32}, "sites": [["Cu", "2a", 0, 0, 0], ["Cu", "4c", 0.1433, 0.9862, 0.4313], ["Cu", "4c", 0.2118, 0.4937, 0.1421], ["Ge", "4c", 0.0737, 0.5064, 0.7207], ["S", "2b", 0, 0.2477, 0.5], ["S", "4c", 0.0708, 0.7455, 0.2144], ["S", "4c", 0.1437, 0.2457, 0.925], ["S", "4c", 0.2164, 0.7387, 0.6449]], "relaxed_in": "r²SCAN", "starting_structure": "a guess, made by putting other elements into another crystal's structure, and relaxing or resizing it with learned potentials"}, "ground_state": {"method": "r²SCAN", "program": "dft", "energy_above_hull_meV_per_atom": 0, "magnetic_order": "none"}, "notes_on_the_results": {"notes": ["At Cu2, a coarser mesh of k-points changes the gradient by 8%.", "By Löwdin's projections, Cu1's d orbitals hold 9.73 electrons, and dxy + dx²−y² − (dxz + dyz)/2 − dz² is −0.01, with z along the axis of Vzz; Cu2's d orbitals hold 9.75 electrons, and dxy + dx²−y² − (dxz + dyz)/2 − dz² is −0.02, with z along the axis of Vzz; Cu3's d orbitals hold 9.73 electrons, and dxy + dx²−y² − (dxz + dyz)/2 − dz² is −0.02, with z along the axis of Vzz. These counts move charge from anions to cations, so they compare only between sites with like neighbours, and to about 0.03 electron. A positive imbalance makes Vzz more positive, but uneven p orbitals, which aren't counted, often outweigh it.", "At Ge, S1, S2, S3 and S4, a coarser mesh of k-points may change the gradient by up to a quarter, or by 0.04 × 10²¹ V/m² where it is small."]}, "run_times": {"this_property": ["r²SCAN single point with electric field gradients, 2 runs (14 atoms): 30 s (400 k-points) and 49 s (784 k-points) on 16 vCPUs (AMD EPYC).", "r²SCAN single point (14 atoms, 400 k-points): 36 s on 16 vCPUs (AMD EPYC).", "Together these used 31 vCPU-minutes."]}}